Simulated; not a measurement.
{"formula": "BeSiAsP", "space_group": "Cc", "property": "Seebeck coefficient against doping and temperature", "of": {"carriers": "holes"}, "method": {"name": "Boltzmann equation at a constant relaxation time, on HSE06's bands with spin–orbit coupling, as our own script fitted them to its levels and r²SCAN's", "program": "The DFT code and BoltzTraP2 26.3.1"}, "notes": ["BoltzTraP2 interpolated the bands from 618 k-points that symmetry leaves distinct, and misses further points near the edges by about 2 meV.", "Each mass is that of one parabolic band with as many holes and the same conductivity or Seebeck coefficient.", "The values without an axis are for grains of all orientations side by side. In so low a symmetry the axes are the conductivity's principal ones, which are found anew at each doping and temperature.", "While one sign of carrier conducts, the coefficient depends on how the relaxation time changes with energy, and not on its length. The second set of values has scattering in proportion to the density of states, which in doped crystals missed measurements by more, nearly always falling short, and sometimes had the wrong sign.", "Doping only moves the Fermi level in the static crystal's bands, which is crude at 10²¹ per cm³. Phonon drag and polarons are left out, and whether the crystal can be so doped or so heated isn't calculated.", "The remaining notes are on the crystal's structure and ground state.", "The gap in r²SCAN is typically 20 to 30% too narrow, by our tests."], "caution": "Some of these results are doubtful; see the notes after them.", "structure": {"cell": {"a": 7.39, "b": 7.39, "c": 6.372, "beta": 125.22}, "sites": [["Be", "4a", 0, 0.133, 0], ["Si", "4a", 0.0134, 0.3807, 0.4999], ["As", "4a", 0.1241, 0.1164, 0.7501], ["P", "4a", 0.1392, 0.3685, 0.2499]], "relaxed_in": "r²SCAN", "starting_structure": "a calculated one from the Open Quantum Materials Database"}, "values": {"net_doping_per_cm3": [1e+18, 1e+19, 1e+20, 1e+21], "seebeck_coefficient_microvolt_per_K": {"300 K": [465, 278, 131, 44], "600 K": [597, 401, 219, 83], "900 K": [666, 468, 277, 117]}, "seebeck_coefficient_with_scattering_by_density_of_states_microvolt_per_K": {"300 K": [350, 173, 69, 26], "600 K": [490, 298, 138, 48], "900 K": [571, 374, 195, 70]}, "seebeck_coefficient_by_axis_microvolt_per_K": {"best conducting": {"300 K": [447, 262, 124, 42], "600 K": [583, 388, 210, 80], "900 K": [655, 458, 268, 113]}, "second": {"300 K": [474, 286, 133, 45], "600 K": [601, 404, 221, 84], "900 K": [668, 470, 279, 117]}, "third": {"300 K": [492, 302, 141, 46], "600 K": [615, 418, 232, 87], "900 K": [680, 482, 289, 121]}}, "conductivity_over_relaxation_time_1e18_per_ohm_m_s": {"300 K": [0.063, 0.62, 5.9, 56], "600 K": [0.059, 0.59, 5.8, 56], "900 K": [0.057, 0.57, 5.7, 55]}, "conductivity_over_relaxation_time_by_axis_1e18_per_ohm_m_s": {"best conducting": {"300 K": [0.092, 0.88, 7.6, 65], "600 K": [0.077, 0.76, 7.2, 64], "900 K": [0.07, 0.7, 6.9, 62]}, "second": {"300 K": [0.057, 0.57, 5.7, 56], "600 K": [0.057, 0.57, 5.7, 55], "900 K": [0.056, 0.56, 5.6, 54]}, "third": {"300 K": [0.039, 0.4, 4.3, 49], "600 K": [0.043, 0.44, 4.5, 49], "900 K": [0.046, 0.46, 4.6, 48]}}, "undoped_seebeck_coefficient_microvolt_per_K": {"900 K": -92}, "undoped_seebeck_coefficient_with_scattering_by_density_of_states_microvolt_per_K": {"900 K": -120}, "undoped_seebeck_coefficient_by_axis_microvolt_per_K": {"best conducting": {"900 K": -35}, "second": {"900 K": -126}, "third": {"900 K": -131}}, "undoped_conductivity_over_relaxation_time_1e18_per_ohm_m_s": {"900 K": 0.00036}, "undoped_conductivity_over_relaxation_time_by_axis_1e18_per_ohm_m_s": {"best conducting": {"900 K": 0.00042}, "second": {"900 K": 0.00036}, "third": {"900 K": 0.0003}}, "undoped_carriers_of_each_sign_per_cm3": {"900 K": 2900000000000000.0}, "fermi_level_below_the_valence_band_top_eV": {"300 K": [-0.06, 0.0, 0.1, 0.32], "600 K": [-0.2, -0.08, 0.06, 0.31], "900 K": [-0.37, -0.19, 0.01, 0.29]}, "conductivity_mass_in_electron_masses": {"300 K": [0.45, 0.46, 0.48, 0.5], "600 K": [0.48, 0.48, 0.49, 0.51], "900 K": [0.49, 0.49, 0.5, 0.52]}, "seebeck_mass_in_electron_masses": {"300 K": [0.8, 0.85, 1.1, 1.5], "600 K": [1.1, 1.1, 1.2, 1.5], "900 K": [1.3, 1.3, 1.3, 1.4]}, "highest_power_factor_over_relaxation_time_1e10_W_per_m_K2_s": {"300 K": 12, "600 K": 40, "900 K": 75}, "doping_at_that_power_factor_per_cm3": {"300 K": 6e+20, "600 K": 6e+20, "900 K": 9e+20}, "seebeck_coefficient_at_that_power_factor_microvolt_per_K": {"300 K": 61, "600 K": 106, "900 K": 124}, "with_a_coefficient_of_at_least_100_microvolt_per_K": {"highest_power_factor_over_relaxation_time_1e10_W_per_m_K2_s": {"300 K": 11}, "doping_at_that_power_factor_per_cm3": {"300 K": 2e+20}, "seebeck_coefficient_at_that_power_factor_microvolt_per_K": {"300 K": 102}}, "gap_of_these_bands_eV": 1.66}, "ground_state": {"method": "r²SCAN", "program": "dft", "energy_above_hull_meV_per_atom": 4, "magnetic_order": "none"}, "notes_on_the_results": {"notes": ["The bands are r²SCAN's, corrected by a fit to HSE06's own levels at 63 k-points. Near the edges the fit misses a point that is left out of it by about 1 meV, on average.", "The bands have a gap of 1.66 eV, against a gap of 1.30 eV in r²SCAN with spin–orbit coupling.", "Within 0.3 eV of their top, the valence bands have maxima at Γ (one valley), at Γ (one valley, 0.04 eV lower) and at Γ (one valley, 0.21 eV lower).", "The undoped values hang on the gap, and the coefficient above all on the assumption that electrons and holes have the same relaxation time. At 900 K they hold only for a perfect crystal, since a real one's defects can outnumber so few carriers. At 900 K the coefficient can be tens of μV/K off, since the sums count no state over 18 kT from the Fermi level. At 300 and 600 K the gap is too wide for the sums to give them.", "The highest power factor is sought among the dopings of 10¹⁷ to 10²¹ per cm³ that give the coefficient the carriers' own sign, and leave the Fermi level within 0.5 eV of the gap. At 300 K its coefficient is under 100 μV/K in size, so the carriers' own conduction of heat would leave a poor thermoelectric."], "on_the_method": {"known_error": "In our only tests with gaps over 1 eV in r²SCAN, on three oxides and TiCoSb, whose gaps reach 2.2 eV, it fell short of all 14 measured coefficients, typically by a third."}}, "run_times": {"this_property": ["r²SCAN+SOC single point with band energies, 8 runs (8 atoms, 75 k-points): from 8 s (bands at 21 k-points) to 22 s (bands at 126 k-points) on 16 vCPUs (AMD EPYC), summing to 2.2 min.", "Gaussian-process model of a hybrid's correction to the bands, 3 runs: 2 s each on 4 vCPUs (AMD EPYC), summing to 6 s.", "HSE06+SOC single point with band energies, 2 runs (8 atoms, 60 k-points, light settings): 1.8 min (bands at 19 k-points) and 2.1 min (bands at 23 k-points) on 16 vCPUs (AMD EPYC).", "BoltzTraP2, band interpolation and Boltzmann transport (8 atoms, 14 bands, 618 irreducible k-points): 42 s on 4 vCPUs (AMD EPYC).", "BoltzTraP2, band interpolation and search for valleys (8 atoms, 14 bands, 618 irreducible k-points): 42 s on 4 vCPUs (AMD EPYC).", "Together these used 1.7 vCPU-hours."]}}